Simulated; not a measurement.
{"formula": "Mo5B2P", "space_group": "I4/mcm", "property": "electron–phonon coupling and superconductivity", "method": {"name": "Harmonic phonons and their coupling to the electrons by linear response in r²SCAN, without spin–orbit coupling, and then the isotropic Eliashberg equations, with an assumed μ* of 0.13, the conventional value (arXiv:cond-mat/9604124), which we take at the phonons' root mean square energy", "program": "dft", "known_error": "In our tests on 39 superconductors it gave 0.3 to 5.5 times the measured transition temperature, and typically 1.3 times, on 20 its λ was typically 1.5 times the value inferred from experiment, and a few metals that hardly superconduct, or don't, got transitions of up to 12 K."}, "notes": ["The mesh of phonons stands for a supercell 11 Å wide. The electrons' smearing of 0.4 eV, with which the phonons were calculated, can hide a weak charge-density wave. For the sums over the Fermi surface, the phonons and their coupling were interpolated onto a much denser mesh.", "Our own script gets the gap at 0 K, which is Δ and not 2Δ, from the isotropic transition by Mitrović's fit, the coherence length from that gap, and the penetration depth from λ and the plasma energy, as means over directions for a crystal without defects."], "values": {"electron_phonon_coupling_lambda": 1.06, "lambda_by_the_element_that_moves": {"Mo": 0.93, "B": 0.05, "P": 0.07}, "three_lowest_branches_share_of_lambda_percent": 25, "most_strongly_coupled_share_of_the_zone_that_gives_half_of_lambda_percent": 46, "superconducting_temperature_K": 14, "superconducting_temperature_at_other_mu_star_K": {"0.10": 16, "0.16": 11}, "superconducting_temperature_anisotropic_K": 14, "superconducting_temperature_by_mcmillans_formula_K": 14, "superconducting_temperature_by_allen_and_dynes_formula_K": 15, "superconducting_gap_meV": 2.3, "gap_spread_percent": 30, "london_penetration_depth_nm": 56, "coherence_length_nm": 20, "sommerfeld_coefficient_with_phonon_enhancement_mJ_per_K2_per_mol_of_formula_units": 23, "states_of_both_spins_at_fermi_level_per_eV_per_atom": 0.6, "plasma_energy_eV": 5.0, "root_mean_square_fermi_speed_1e6_m_per_s": 0.45, "coupling_weighted_logarithmic_mean_phonon_energy_meV": 18, "coupling_weighted_root_mean_square_phonon_energy_meV": 24, "lambda_times_mean_square_phonon_energy_meV2": 630, "phonon_energy_below_which_half_of_lambda_lies_meV": 19, "highest_phonon_energy_meV": 75}, "structure": {"cell": {"a": 5.972, "c": 11.091}, "sites": [["Mo", "4c", 0, 0, 0], ["Mo", "16l", 0.1664, 0.6664, 0.14], ["B", "8h", 0.3818, 0.8818, 0], ["P", "4a", 0, 0, 0.25]], "relaxed_in": "r²SCAN", "starting_structure": "a calculated one from the Materials Cloud three-dimensional crystals database, as copied in the data set Massive Atomic Diversity"}, "ground_state": {"method": "r²SCAN", "program": "dft", "energy_above_hull_meV_per_atom": 0, "magnetic_order": "none"}, "notes_on_the_results": {"notes": ["The anisotropic transition temperature is from equations that let the gap vary over the Fermi surface, and follow the density of states away from the Fermi level. At a quarter of that temperature, the middle 90% of the states at the Fermi level have gaps of 1.98 to 2.67 meV, a spread of 30% of their mean.", "With an eighth of the points on the mesh for the Fermi surface, λ comes out within 1%, and the transition 0.2 K lower. The full mesh's density of states is within 3% of the converged one. The phonons' own mesh wasn't refined. The phonons were calculated directly at none of the wavevectors that would double the primitive cell, so an instability there could be missed."]}, "run_times": {"this_property": ["r²SCAN single point, 2 runs (16 atoms): 7 s (75 k-points) and 12 s (432 k-points) on 4 vCPUs (AMD EPYC).", "r²SCAN relaxation (16 atoms, 200 k-points, 4 steps): 7 s on 16 vCPUs (AMD EPYC).", "r²SCAN DFPT electron–phonon coupling with its ground state, Boltzmann resistivity and Eliashberg equations (16 atoms, 243 k-points, 9-point q-mesh, 4,608-point fine k- and q-mesh): 4.0 h on 60 vCPUs (Intel Xeon).", "Together these used 241 vCPU-hours."]}}